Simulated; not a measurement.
{"formula": "YMgIr", "space_group": "P-62m", "property": "relaxed structure and formation energy", "method": {"name": "r²SCAN", "program": "our DFT code", "known_error": "On alloys and other crystals with few anions or none in our tests, it missed measured formation enthalpies by 0.05 eV per atom and volumes by 1.5% on average. Its competing phases and elements may have used any of our builds. Put on one zero, their energies agreed within 0.13 meV per atom in nine of ten, but about one magnetic run in fifty ended in another state."}, "notes": ["A learned potential took the relaxation's first steps, and DFT finished it. No distortion of lower symmetry was looked for, except any that an order of spins or orbitals brings, so the crystal may be unstable against one.", "The values with spin–orbit coupling rest on a further run, with no atom moved. All the others leave it out. In our tests on six compounds, our DFT code and VASP differed by 0.01 eV per atom on average in the coupling's effect on the formation energy.", "The hull is built from a list of measured and predicted phases of these elements, in the same method. Most of those were relaxed by a learned potential and then loosely by DFT, which in a few left the potential's cell as it was.", "In our tests the cohesive energies of 22 transition metals missed by 0.4 eV per atom on average, and a compound carries its elements' errors in proportion.", "The states at the Fermi level are averaged over about 0.1 eV.", "A label such as Ir1 counts that element's sites, in the structure's order.", "The formation energy is relative to hcp Y (ferromagnetic in r²SCAN, unlike the real metal; the moments lower that metal by about 40 meV per Y atom), hcp Mg and fcc Ir."], "values": {"formation_energy_eV_per_atom": -0.706, "energy_above_hull_meV_per_atom": 8, "cohesive_energy_eV_per_atom": 5.02, "band_gap_eV": 0.0, "states_at_fermi_level_per_eV_per_atom": 0.43, "unenhanced_sommerfeld_coefficient_mJ_per_K2_per_mol_of_atoms": 1.01, "density_g_per_cm3": 8.27, "volume_Å3_per_atom": 20.44, "magnetic_order": "none", "formation_energy_with_spin_orbit_eV_per_atom": -0.681, "band_gap_with_spin_orbit_eV": 0.0, "states_at_fermi_level_with_spin_orbit_per_eV_per_atom": 0.5, "dimensions_of_bonding": 3, "is_polar": false, "nearest_neighbours_Å": {"Mg–Ir": 2.69, "Y–Ir": 2.96}, "neighbours": {"Y": "5 Ir (1 at 2.96 and 4 at 2.99 Å) and 6 Mg (2 at 3.23 and 4 at 3.28 Å)", "Mg": "4 Ir (2 at 2.69 and 2 at 2.79 Å), 2 Mg at 3.05 Å and 6 Y (2 at 3.23 and 4 at 3.28 Å)", "Ir1": "6 Mg at 2.69 Å and 3 Y at 2.96 Å", "Ir2": "3 Mg at 2.79 Å and 6 Y at 2.99 Å"}, "shortest_distances_of_other_pairs_Å": {"Y–Y": 3.79}, "lowest_mixture_of_other_formulas": [{"formula": "Y2MgIr2", "space_group": "Immm", "share_of_atoms": 0.741, "formation_energy_eV_per_atom": -0.801, "structure_is_from": "Alexandria"}, {"formula": "YMg5Ir", "space_group": "Cmcm", "share_of_atoms": 0.259, "formation_energy_eV_per_atom": -0.303, "structure_is_by_analogy": true}], "energy_above_that_mixture_meV_per_atom": -34}, "structure": {"cell": {"a": 7.229, "c": 4.065}, "sites": [["Y", "3f", 0.4096, 0, 0], ["Mg", "3g", 0.7563, 0, 0.5], ["Ir", "1a", 0, 0, 0], ["Ir", "2d", "1/3", "2/3", 0.5]], "relaxed_in": "r²SCAN", "before_relaxation": {"source": "a calculated one from the Open Quantum Materials Database", "space_group": "P-62m", "cell": {"a": 7.259, "c": 4.076}, "sites": [["Y", "3f", 0.4079, 0, 0], ["Mg", "3g", 0.7553, 0, 0.5], ["Ir", "1a", 0, 0, 0], ["Ir", "2d", "1/3", "2/3", 0.5]]}}, "notes_on_the_results": {"notes": ["The crystal lies 8 meV per atom above another structure of this formula, one from OQMD in space group Pnma. That structure has a formation energy of −0.714 eV per atom and 20.4 Å³ per atom, and is listed with 12 atoms in its primitive cell. On its own mesh of k-points, that structure's gap is zero in r²SCAN.", "No lower state came from starting with parallel or opposed spins."]}, "run_times": {"relaxation_and_ground_state": ["The learned potential PET-MAD, first guess at the structure, which DFT may not use (9 atoms): 9 s on 4 vCPUs (AMD EPYC).", "Our DFT code, r²SCAN single point, 11 runs: from 9 s (9 atoms, 225 k-points, light settings) to 50 s (18 atoms, 5×5×5 k-mesh, spin-polarised, light settings) on 4 vCPUs (AMD EPYC), summing to 3.5 min.", "Our DFT code, r²SCAN single point, 3 runs (18 atoms, spin-polarised, light settings): from 23 s (180 k-points) to 27 s (162 k-points) on 16 vCPUs (AMD EPYC), summing to 74 s.", "Our DFT code, r²SCAN relaxation (9 atoms, 243 k-points, 4 steps): 20 s on 4 vCPUs (AMD EPYC).", "Our DFT code, r²SCAN single point with band energies (9 atoms, 360 k-points, bands at 120 k-points): 12 s on 16 vCPUs (AMD EPYC).", "Our DFT code, r²SCAN single point with density of states (9 atoms, 112 k-points, 896-point k-mesh for the density of states): 19 s on 4 vCPUs (AMD EPYC).", "Our DFT code, r²SCAN+SOC single point with density of states (9 atoms, 112 k-points, 896-point k-mesh for the density of states): 19 s on 16 vCPUs (AMD EPYC).", "Together these used 45 vCPU-minutes."]}}